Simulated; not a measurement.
{"formula": "NaAgPuCl6", "space_group": "P-31c", "property": "band gap", "method": {"name": "HSE06, without phonons or spin–orbit coupling", "program": "dft", "known_error": "We have no test on such magnets, and in our tests on four magnetic dioxides of actinides HSE06 missed the measured gap by 0.3 eV on average."}, "notes": ["The least direct gap is taken within one spin.", "Spin–orbit coupling, which is left out, splits a partly filled f shell, and may change this gap markedly.", "The remaining notes are on the crystal's structure and ground state.", "A partly filled 5f shell has several states in r²SCAN, and a calculation can end in one that is up to 0.1 eV per atom above the lowest, with another gap and another ranking of the magnetic orders.", "r²SCAN puts the filled 5f levels of plutonium too high and the empty ones too low, so the real gap may be much wider than r²SCAN's, as it was by 1.5 to 2 eV in our tests of three dioxides.", "r²SCAN+rVV10 can choose the wrong magnetic order, or give one to a crystal that really has none."], "caution": "The crystal's structure or ground state is in some doubt; see the notes after the results.", "structure": {"cell": {"a": 6.772, "c": 11.725}, "sites": [["Na", "2c", "1/3", "2/3", 0.25], ["Ag", "2b", 0, 0, 0], ["Pu", "2d", "2/3", "1/3", 0.25], ["Cl", "12i", 0.016, 0.3465, 0.625]], "relaxed_in": "r²SCAN+rVV10", "starting_structure": "a calculated one from the Alexandria database"}, "values": {"band_gap_eV": 2.02, "gap_type": "between opposite spins", "valence_top_at": "M", "conduction_bottom_at": "M", "least_direct_gap_eV": 2.04, "least_direct_gap_at": "M", "band_gap_with_spin_orbit_eV": null}, "ground_state": {"method": "r²SCAN+rVV10", "program": "dft", "energy_above_hull_meV_per_atom": 8, "band_gap_eV": 0.82, "band_gap_with_spin_orbit_eV": 0.84, "magnetic_order": "ferromagnetic", "kind_of_order_is_decided_in_this_method": false}, "notes_on_the_results": {"notes": ["The valence top is in the minority spin, and the conduction bottom in the other.", "HSE06 with spin–orbit coupling isn't set up here for magnets. The change that the coupling makes in r²SCAN+rVV10 would leave a gap of 2.04 eV, but what it does to this partly filled shell there needn't hold in HSE06.", "The remaining notes are on the crystal's structure and ground state.", "The ground state's moments on plutonium are the spins alone, without the orbital moments that spin–orbit coupling brings. The real moments on plutonium, and their order, may be quite different, or they may vanish.", "The magnetic order is undecided, since the lowest states are too close to rank with confidence.", "The gap depends on the order: in r²SCAN+rVV10 and on the same k-points, another state, with opposed spins and no net moment, has a gap that is 0.09 eV wider.", "A distortion to a lower symmetry strains the crystal by up to 1.1% and shifts atoms by up to 0.03 Å, which is averaged out in the structure that is given."]}, "run_times": {"this_property": ["HSE06 single point with band energies, 2 runs (18 atoms, 18 k-points, bands at 8 k-points, spin-polarised): 17 to 24 min each on 16 vCPUs (Intel Xeon).", "PBEsol+U single point, 2 runs (18 atoms, 12 k-points, spin-polarised): 35 to 59 s each on 4 vCPUs (Intel Xeon).", "PBEsol+U search for the lowest filling of the orbitals (18 atoms, 12 k-points, spin-polarised, light settings): 8.4 min on 4 vCPUs (Intel Xeon).", "Together these used 12 vCPU-hours."]}}